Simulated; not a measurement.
{"formula": "RhAuZn6", "space_group": "Fmmm", "property": "plasma frequency and Fermi velocity", "method": {"name": "r²SCAN", "program": "The DFT code and BoltzTraP2 26.3.1", "known_error": "In our tests on 28 metals, its plasma frequencies missed the measured ones by 13% in the median and were mostly too high, most of all in the magnets Fe and FeSn, at 1.7 and 2.6 times the measured."}, "notes": ["BoltzTraP2 interpolated the bands from 760 irreducible k-points. The sums over the Fermi surface are at 300 K, without spin–orbit coupling. The plasma frequency is Drude's, unscreened. All electrons are taken to have one mean free path λ, which isn't calculated. Correlations that make electrons heavier are left out."], "values": {"plasma_frequency_eV": 6.61, "rms_fermi_velocity_1e5_m_per_s": 8.71, "resistivity_times_mean_free_path_1e-16_ohm_m2": 10.3, "lowest_plasma_frequency_eV": 5.75, "highest_plasma_frequency_eV": 7.12, "resistivity_times_mean_free_path_along_best_axis_1e-16_ohm_m2": 8.69, "resistivity_times_mean_free_path_along_worst_axis_1e-16_ohm_m2": 14.0}, "structure": {"cell": {"a": 5.704, "b": 7.441, "c": 10.778}, "sites": [["Rh", "4a", 0, 0, 0], ["Au", "4b", 0, 0, 0.5], ["Zn", "8i", 0, 0, 0.2423], ["Zn", "16j", 0.25, 0.25, 0.1235]], "relaxed_in": "r²SCAN", "starting_structure": "a calculated one from the Alexandria database"}, "ground_state": {"method": "r²SCAN", "program": "dft", "energy_above_hull_meV_per_atom": 85, "magnetic_order": "none"}, "notes_on_the_results": {"notes": ["The plasma frequency is 7.12 eV along c, 6.89 along b and 5.75 along a, with a root mean square of 6.61. On their own k-mesh, these sums have 0.32 states per eV and atom at the Fermi level.", "The resistivity times λ is 8.69 × 10⁻¹⁶ Ω m² along c, 9.64 along b and 14.0 along a, with a harmonic mean of 10.3."]}, "run_times": {"this_property": ["r²SCAN single point with band energies (8 atoms, 384 k-points, bands at 129 k-points): 18 s on 4 vCPUs (AMD EPYC).", "r²SCAN single point with band energies, 4 runs (8 atoms, 384 k-points): from 10 s to 17 s (both of those: bands at 320 k-points) on 16 vCPUs (AMD EPYC), summing to 55 s.", "BoltzTraP2, band interpolation and Boltzmann transport, 3 runs (8 atoms, 4 bands): from 9 s (129 irreducible k-points) to 10 s (296 irreducible k-points) on 4 vCPUs (AMD EPYC), summing to 28 s.", "Together these used 18 vCPU-minutes."]}}